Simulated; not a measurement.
{"formula": "Ag2CuSbS4", "space_group": "I-42m", "property": "Seebeck coefficient against doping and temperature", "of": {"carriers": "holes"}, "method": {"name": "Boltzmann equation at a constant relaxation time, on r²SCAN's bands with spin–orbit coupling", "program": "The DFT code and BoltzTraP2 26.3.1", "known_error": "In our tests on six undoped semimetals at 300 K, it had the wrong sign in four, and missed the measured coefficients by 9 to 177 μV/K. In later tests with the DFT code on ScAs and WSi₂, whose bands overlap by over 1 eV, it had the right signs, and missed their small coefficients by up to 7 μV/K. In our tests on 18 doped crystals with gaps under 1 eV in r²SCAN, it missed 76 measured coefficients by 24 μV/K in the median, and nine in ten by under 100."}, "notes": ["BoltzTraP2 interpolated the bands from 149 k-points that symmetry leaves distinct, and misses further points near the edges by about 2 meV.", "The undoped values hang on the gap, and the coefficient above all on the assumption that electrons and holes have the same relaxation time.", "Each mass is that of one parabolic band with as many holes and the same conductivity or Seebeck coefficient. Those are of the holes alone, and count the undoped crystal's own among them.", "The values without an axis are for grains of all orientations side by side.", "While one sign of carrier conducts, the coefficient depends on how the relaxation time changes with energy, and not on its length. The second set of values has scattering in proportion to the density of states, which in doped crystals missed measurements by more, nearly always falling short, and sometimes had the wrong sign.", "Doping only moves the Fermi level in the static crystal's bands, which is crude at 10²¹ per cm³. Phonon drag and polarons are left out, and whether the crystal can be so doped or so heated isn't calculated.", "The remaining notes are on the crystal's structure and ground state.", "r²SCAN puts Cu's and Ag's filled d levels too high, so such a compound's gap is typically 0.6 to 1.1 eV too narrow, and can close."], "caution": "Some of these results are doubtful; see the notes after them.", "values": {"net_doping_per_cm3": [1e+18, 1e+19, 1e+20, 1e+21], "seebeck_coefficient_microvolt_per_K": {"300 K": [-23, 223, 168, 74], "600 K": [-52, 17, 236, 135], "900 K": [-59, -41, 131, 171]}, "seebeck_coefficient_with_scattering_by_density_of_states_microvolt_per_K": {"300 K": [-57, -130, -62, 2], "600 K": [-22, -38, -115, -39], "900 K": [-10, -15, -54, -103]}, "seebeck_coefficient_by_axis_microvolt_per_K": {"a": {"300 K": [-37, 202, 164, 71], "600 K": [-63, -2, 223, 131], "900 K": [-82, -65, 103, 166]}, "c": {"300 K": [45, 285, 177, 81], "600 K": [-9, 82, 267, 143], "900 K": [14, 36, 202, 182]}}, "conductivity_over_relaxation_time_1e18_per_ohm_m_s": {"300 K": [0.41, 0.53, 3.8, 25], "600 K": [1.6, 1.5, 3.2, 22], "900 K": [3.9, 3.8, 4.0, 19]}, "conductivity_over_relaxation_time_by_axis_1e18_per_ohm_m_s": {"a": {"300 K": [0.52, 0.6, 4.0, 25], "600 K": [1.9, 1.7, 3.3, 22], "900 K": [4.5, 4.3, 4.3, 19]}, "c": {"300 K": [0.21, 0.4, 3.3, 26], "600 K": [1.1, 1.0, 2.9, 23], "900 K": [2.7, 2.7, 3.4, 20]}}, "undoped_seebeck_coefficient_microvolt_per_K": {"300 K": -59, "600 K": -59, "900 K": -61}, "undoped_seebeck_coefficient_with_scattering_by_density_of_states_microvolt_per_K": {"300 K": -43, "600 K": -21, "900 K": -10}, "undoped_seebeck_coefficient_by_axis_microvolt_per_K": {"a": {"300 K": -67, "600 K": -70, "900 K": -83}, "c": {"300 K": -22, "600 K": -19, "900 K": 12}}, "undoped_conductivity_over_relaxation_time_1e18_per_ohm_m_s": {"300 K": 0.47, "600 K": 1.6, "900 K": 3.9}, "undoped_conductivity_over_relaxation_time_by_axis_1e18_per_ohm_m_s": {"a": {"300 K": 0.59, "600 K": 1.9, "900 K": 4.5}, "c": {"300 K": 0.23, "600 K": 1.1, "900 K": 2.8}}, "undoped_carriers_of_each_sign_per_cm3": {"300 K": 1.3e+18, "600 K": 1e+19, "900 K": 4.2e+19}, "fermi_level_below_the_valence_band_top_eV": {"300 K": [-0.06, -0.02, 0.05, 0.19], "600 K": [-0.13, -0.1, 0.0, 0.15], "900 K": [-0.16, -0.15, -0.08, 0.11]}, "conductivity_mass_in_electron_masses": {"300 K": [0.68, 0.68, 0.75, 1.1], "600 K": [0.93, 0.94, 0.98, 1.3], "900 K": [1.2, 1.2, 1.3, 1.5]}, "seebeck_mass_in_electron_masses": {"300 K": [1.4, 1.5, 1.6, 2.6], "600 K": [2.0, 2.0, 2.1, 2.6], "900 K": [2.4, 2.4, 2.4, 2.6]}, "highest_power_factor_over_relaxation_time_1e10_W_per_m_K2_s": {"300 K": 14, "600 K": 41, "900 K": 56}, "doping_at_that_power_factor_per_cm3": {"300 K": 1e+21, "600 K": 1e+21, "900 K": 1e+21}, "seebeck_coefficient_at_that_power_factor_microvolt_per_K": {"300 K": 74, "600 K": 135, "900 K": 171}, "with_a_coefficient_of_at_least_100_microvolt_per_K": {"highest_power_factor_over_relaxation_time_1e10_W_per_m_K2_s": {"300 K": 12}, "doping_at_that_power_factor_per_cm3": {"300 K": 4e+20}, "seebeck_coefficient_at_that_power_factor_microvolt_per_K": {"300 K": 101}}, "gap_of_these_bands_eV": 0.01}, "structure": {"cell": {"a": 5.452, "c": 12.05}, "sites": [["Ag", "4d", 0, 0.5, 0.25], ["Cu", "2a", 0, 0, 0], ["Sb", "2b", 0, 0, 0.5], ["S", "8i", 0.2422, 0.2422, 0.1125]], "relaxed_in": "r²SCAN", "starting_structure": "a calculated one from the Alexandria database"}, "ground_state": {"method": "r²SCAN", "program": "dft", "energy_above_hull_meV_per_atom": 33, "magnetic_order": "none"}, "notes_on_the_results": {"notes": ["The undoped crystal's own electrons and holes change the coefficient by 10 μV/K or more up to 10¹⁹ per cm³ at 300 K, up to 10²⁰ at 600 K and up to 10²⁰ at 900 K, and the second set's often at heavier doping and lower temperature too. Those values, of which some even have their sign reversed, hang on the gap, and on giving electrons and holes the same relaxation time. r²SCAN usually makes a gap too narrow. HSE06 gives these bands a gap of 0.68 eV.", "The bands have a gap of 0.01 eV, against a gap or overlap of under 0.05 eV without spin–orbit coupling. A narrow gap or an overlap can change much with the method, and these results with it.", "Within 0.3 eV of their top, the valence bands have maxima at Γ (one valley), at Γ (one valley, 0.04 eV lower), at Γ (one valley, 0.25 eV lower) and at the zone-boundary point k = (0.5, 0.5, 0.5) (one valley, in one spin–orbit branch, 0.26 eV lower). Here k is in the reciprocal axes of the conventional cell. Valleys with a barrier of under 15 meV between them count as one. Where the coupling parts the spins, a valley that is named for a point may lie beside it.", "If the real crystal has a gap, even HSE06 may leave it too narrow or closed, since the structure was relaxed without one, which can move the bonds that set it.", "The highest power factor is sought among the dopings of 10¹⁷ to 10²¹ per cm³ that give the coefficient the carriers' own sign, and leave the Fermi level within 0.5 eV of the gap. At 300, 600 and 900 K it is still rising at one of those limits. At 300 K its coefficient is under 100 μV/K in size, so the carriers' own conduction of heat would leave a poor thermoelectric."]}, "run_times": {"this_property": ["r²SCAN+SOC single point with band energies, 4 runs (8 atoms, 288 k-points): from 17 s (bands at 7 k-points) to 26 s (bands at 48 k-points) on 16 vCPUs (AMD EPYC), summing to 89 s.", "BoltzTraP2, band interpolation and Boltzmann transport (8 atoms, 12 bands, 149 irreducible k-points): 8 s on 4 vCPUs (Intel Xeon).", "BoltzTraP2, band interpolation and search for valleys (8 atoms, 12 bands, 149 irreducible k-points): 9 s on 4 vCPUs (Intel Xeon).", "Together these used 25 vCPU-minutes."]}}